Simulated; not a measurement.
{"material": "amorphous Si₃₄Se₃₇Te₂₉", "nominal_atomic_percent": {"Se": 37.0, "Si": 34.0, "Te": 29.0}, "how_its_cells_were_made": "A learned potential (a NEP) cooled 6 melts of about 100 atoms (starting temperature 1200 K) at 0.7 K/ps, under 0.3 GPa, and another, PET-MAD, annealed them. VASP, in r²SCAN+rVV10 without spin, then relaxed each glass's atoms and volume at 0 K. The melts were cooled under a load, which was chosen to bring six trial glasses near their measured densities. So fast a quench leaves more disorder than a real glass has, and the composition may really crystallise or unmix.", "cells": 6, "density": {"method": "The volume that VASP's r²SCAN+rVV10 gave after the learned potential's quench.", "known_error": "It was about 4% under the measured density in 32 chalcogenide glasses and films.", "g_per_cm3": 3.76}, "thermal_conductivity": {"method": "Calculated by the harmonic theory of Allen and Feldman, in r²SCAN+rVV10 without spin, by our plane-wave PAW DFT code. That relaxed each cell's atoms again at its volume, to 0.003 eV/Å, and found its force constants by perturbation theory, at 300 eV and Γ. They were interpolated to 4×4×4 wavevectors, with the long-ranged forces of the Born charges. Those forces are left out in cell 1, where the filled and empty levels at that k-point, which may be a defect's, lie within 0.5 eV, and the levels there are smeared by 0.05 eV. A mode's diffusivity sums its couplings to the others by the heat flux, and we gave that sum's delta function a Gaussian's standard deviation of 0.43 to 0.44 meV, which is four spacings of the lower half of the modes. The modes have Bose–Einstein statistics, and the structure is frozen at every temperature. Anharmonicity, the long free paths of sound waves, any electrons' heat and a film's interfaces are left out.", "known_error": "It usually reads low, and it failed its check on changes. For about 35 chalcogenide glasses and films at room temperature, it gave a median of about 0.75 of the measured value, and 0.6 to 1.15 for eight in ten. Most bulk selenides read about 0.7, as did Ge₂Sb₂Te₅, the best-measured film, while one laboratory's films and two Te-rich glasses mostly read high. It followed the changes among bulk Ge–Ga–Se glasses, but among like tellurides it did worse than assuming none. Other temperatures are unchecked, and many such glasses soften or crystallise below 600 K.", "numerical_tests": "In tests on about ten chalcogenide cells, another k-point moved the value at 300 K by up to 4%, and the recommended 500 eV by about 1% at most. Leaving out the Born charges' forces lowered it by 2 to 6%. VASP's force constants, with our own sum, gave 7% more in one cell. Twice the atoms moved GeSe₂'s by −1 ± 3%.", "at_300_k_w_per_m_k": 0.141, "its_standard_error_over_the_cells": 0.004, "by_cell_at_300_k_w_per_m_k": {"1": 0.134, "2": 0.134, "3": 0.155, "4": 0.143, "5": 0.146, "6": 0.133}, "thermal_diffusivity_at_300_k_mm2_per_s": 0.126, "by_temperature_w_per_m_k": {"100 K": 0.118, "150 K": 0.129, "200 K": 0.135, "250 K": 0.138, "300 K": 0.141, "400 K": 0.143, "500 K": 0.145, "600 K": 0.145}}, "minimum_thermal_conductivity": {"method": "Cahill and Pohl's formula, for comparison, with the speeds of sound from Voigt's averages of VASP's r²SCAN+rVV10 elastic constants. For those a learned potential proposed how the ions follow a strain.", "known_error": "It reads high. For about 35 chalcogenides, the value at 300 K was a median 1.3 times the measured one, and 1.1 to 2.1 for eight in ten. Such cells' Young's moduli average about 14% under the measured ones, so the speeds are probably a little low.", "longitudinal_and_transverse_speeds_km_per_s": [2.25, 1.24], "at_300_k_w_per_m_k": 0.25, "at_high_temperature_w_per_m_k": 0.25}, "thermodynamics": {"method": "Our harmonic sums over the same r²SCAN+rVV10 modes of our DFT code, at constant volume.", "known_error": "They weren't checked against measurements. They leave out anharmonicity, expansion, the glass transition and the configurational entropy.", "heat_capacity_j_per_g_k": {"100 K": 0.196, "150 K": 0.24, "200 K": 0.268, "250 K": 0.285, "300 K": 0.297, "400 K": 0.31, "500 K": 0.316, "600 K": 0.32}, "vibrational_entropy_at_300_k_j_per_k_and_mole_of_atoms": 37.2, "zero_point_energy_mev_per_atom": 36.2}, "vibrations": {"method": "Our sums over the same harmonic r²SCAN+rVV10 modes and Allen–Feldman diffusivities of our DFT code, with the cells pooled. A participation ratio is 1 where all atoms share a mode's energy equally.", "known_error": "They weren't checked against measurements. In four cells of various glasses, VASP's wavenumbers agreed within about 5 cm⁻¹ (root mean square). So small a cell describes the lowest band poorly, and overstates a localised mode's participation ratio.", "columns": ["per cent of the modes", "their mean diffusivity in mm²/s", "per cent of the conductivity at 300 K", "their mean participation ratio at Γ", "per cent of the infrared intensity at Γ, by the Born charges of cells 2, 3, 4, 5 and 6"], "by_wavenumber_per_cm": {"0 to 50": [15.3, 0.313, 42.1, 0.31, 0.4], "50 to 100": [23.2, 0.163, 33.0, 0.36, 1.2], "100 to 150": [15.4, 0.085, 11.2, 0.3, 1.2], "150 to 200": [9.0, 0.022, 1.6, 0.13, 1.3], "200 to 250": [3.9, 0.004, 0.1, 0.06, 2.0], "250 to 300": [1.7, 0.009, 0.1, 0.06, 3.1], "300 to 350": [7.2, 0.03, 1.5, 0.07, 27.3], "350 to 400": [9.6, 0.1, 6.5, 0.15, 44.8], "400 to 450": [8.7, 0.055, 3.1, 0.12, 12.7], "450 to 500": [5.0, 0.022, 0.7, 0.08, 5.8], "500 to 550": [0.7, 0.001, 0.0, 0.03, 0.2], "550 to 600": [0.1, 0.0, 0.0, 0.03, 0.0]}}, "dielectric_response": {"method": "Perturbation theory in r²SCAN+rVV10 by our DFT code, on one shifted k-point, with the ions' part from the harmonic modes at Γ. One soft mode can dominate that part in a cell, so these are medians over cells 2, 3, 4, 5 and 6.", "known_error": "These weren't checked against measurements, and defect levels in a quenched cell's gap can inflate them. In 99 chalcogenide cells the electronic constant was a median 6% above that of a method in VASP, and the static one 9%.", "electronic_dielectric_constant": 6.0, "static_dielectric_constant": 7.88, "mean_born_charges_e": {"Se": -1.26, "Si": 2.0, "Te": -0.7}}, "run_times": ["r²SCAN+rVV10 relaxation, perturbation theory and Allen–Feldman sums in our DFT code (100 atoms): 851 s on 16 vCPUs (AMD EPYC).", "r²SCAN+rVV10 relaxation, perturbation theory with a field and Allen–Feldman sums in our DFT code, 5 runs (100 atoms): 851 to 1,157 s each on 16 vCPUs (AMD EPYC)."]}